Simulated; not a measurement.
{"material": "amorphous Zn₆₃Al₂₂W₁₀Mg₅ oxide", "family": "amorphous oxide semiconductors", "design": {"base": "Zn", "second": "W", "second_percent": 10, "third": "Al", "third_percent": 22, "fourth": "Mg", "fourth_percent": 5}, "nominal_atomic_percent": {"Al": 9.52, "Mg": 2.16, "O": 56.71, "W": 4.33, "Zn": 27.27}, "method": "One cell of this glass, which learned potentials quenched from the melt and DFT then relaxed. One cell's values scatter about the glass's. Springs kept the hot anions from pairing. So fast a quench leaves more disorder than a real glass has, and the composition may really crystallise or unmix. VASP then calculated the cells in r²SCAN+rVV10 at one k-point, without spin. A learned potential proposes how the ions follow a strain or a field, and directions in which it slides are pinned. That can leave one cell's modulus a fifth too high. The moduli are Voigt's averages, an upper bound. Neighbours are counted within 1.32 times the cation's usual distance to its three nearest anions, and their means are over the cations. The mean bond length averages each kind of bond's median. The formation energy is from the elements' crystals and molecules, with no correction. The electrons' responses are plain r²SCAN's. The spectrum is of independent electrons on a finer mesh, with the empty bands raised by HSE06's shift. Tauc's line is fitted where α is 30,000 to 200,000 per cm, and no gap is given where it ends well below the cells' lowest transitions. The index is at 633 nm, from ε∞ in a finite field, with that spectrum's dispersion.", "check_against_measurements": {"summary": "Against measurements on dense films and bulk glasses of oxides and oxynitrides, this method's mean error, and its root-mean-square error in a change, were: density 1% low and 5% (45 cases); Young's modulus 18% low and 21% (29 cases); index 1% high and 3% (34 cases); dielectric constant κ 3% low and 37% (76 cases); Tauc gap 13% low and 23% (31 cases, and 1 with no value). Over amorphous materials of all sorts, they were 1% high and 2% for 50 bond lengths, and 1% high and 13% for 53 coordination numbers. No formation energy or thermal conductivity was compared.", "properties": {"density": {"bar": "met", "least_change_taken_as_resolved": "12%"}, "Young's modulus": {"bar": "missed, with an error in a change of 21% (23% among films), against a bar of 11% and 64% for predicting no change", "least_change_taken_as_resolved": "26%"}, "refractive index": {"bar": "missed, with an error in a change of 4.1% among films, against a bar of 3.5% and 19% for predicting no change", "least_change_taken_as_resolved": "7%"}, "dielectric constant κ": {"bar": "missed, with an error in a change of 37% (45% among films), against a bar of 15% and 90% for predicting no change", "least_change_taken_as_resolved": "57%"}, "mean bond length": {"bar": "missed, with an error in a change of 2.7% among films, against a bar of 2% and 22% for predicting no change", "least_change_taken_as_resolved": "4%"}, "mean coordination number": {"bar": "missed, with an error in a change of 13% (15% among films), against a bar of 10% and 69% for predicting no change", "least_change_taken_as_resolved": "17%"}}}, "atoms_in_the_cell": {"Al": 10, "Mg": 2, "O": 56, "W": 4, "Zn": 27}, "density_g_per_cm3": 5.414, "youngs_modulus_gpa": 109.028, "mean_coordination": 4.581, "mean_bond_length_angstrom": 1.946, "formation_energy_ev_per_atom": -2.144, "static_dielectric_constant": 14.756, "refractive_index": 1.98, "bulk_modulus_gpa": 108.214, "shear_modulus_gpa": 40.924, "electronic_dielectric_constant": 3.752, "hse06_gap_between_levels_at_gamma_ev": 3.559, "failures": [], "structure_from_the_learned_potential": {"cubic_cell_side_angstrom": 10.519, "positions_angstrom": {"Al": [[4.016, 4.349, 4.19], [8.707, 0.866, 4.37], [0.456, 8.171, 3.402], [2.054, 3.316, 6.765], [2.665, 9.609, 5.351], [1.254, 9.275, 8.236], [6.888, 1.553, 1.873], [4.078, 5.903, 9.616], [6.801, 2.844, 4.892], [5.771, 10.433, 9.053]], "Mg": [[5.579, 4.288, 7.369], [9.215, 6.018, 0.597]], "O": [[4.812, 4.382, 9.153], [2.197, 0.135, 9.19], [9.455, 2.194, 8.591], [2.868, 2.617, 0.318], [5.997, 2.507, 6.5], [5.289, 5.589, 3.606], [1.795, 6.326, 5.069], [9.134, 10.259, 5.789], [8.386, 2.177, 5.647], [2.37, 9.704, 1.349], [4.719, 1.308, 9.51], [10.497, 4.06, 3.85], [2.065, 5.038, 7.403], [1.527, 2.916, 8.686], [8.543, 7.771, 7.968], [0.544, 2.584, 6.201], [10.301, 1.079, 3.535], [3.952, 6.907, 8.127], [5.572, 9.238, 10.293], [2.699, 3.487, 5.067], [9.841, 5.61, 9.207], [5.228, 0.828, 1.993], [7.997, 0.65, 0.898], [3.573, 8.113, 5.837], [4.15, 0.041, 4.887], [1.353, 7.574, 7.346], [0.169, 4.181, 0.793], [4.294, 5.304, 5.919], [6.51, 6.253, 7.173], [10.302, 9.337, 2.231], [9.372, 5.488, 6.637], [7.626, 2.085, 3.373], [0.936, 8.198, 9.724], [9.776, 7.572, 4.503], [6.494, 8.093, 5.307], [3.045, 4.856, 2.665], [7.399, 0.396, 8.577], [5.177, 2.992, 3.984], [10.109, 10.023, 8.492], [6.311, 3.125, 1.155], [7.547, 4.123, 8.092], [0.361, 1.035, 0.778], [7.428, 4.508, 4.791], [0.911, 6.907, 2.266], [7.456, 6.064, 9.789], [7.629, 10.012, 3.591], [8.154, 4.953, 1.747], [4.764, 8.362, 2.586], [1.676, 10.153, 6.705], [2.469, 5.949, 10.355], [3.369, 2.139, 7.36], [5.124, 6.315, 0.482], [1.646, 9.327, 3.966], [5.127, 9.894, 7.525], [8.456, 7.991, 0.653], [2.265, 1.466, 2.93]], "W": [[2.867, 1.76, 9.147], [8.159, 5.862, 8.036], [1.044, 0.255, 2.185], [2.963, 6.463, 6.487]], "Zn": [[7.768, 2.156, 7.584], [8.365, 9.514, 1.844], [9.12, 0.858, 9.888], [1.122, 6.266, 8.918], [4.658, 2.333, 0.773], [1.12, 2.486, 4.285], [6.548, 7.655, 0.193], [4.79, 0.999, 6.504], [5.588, 9.26, 4.019], [6.685, 4.539, 2.791], [0.006, 6.941, 6.105], [6.5, 6.177, 5.055], [10.309, 3.575, 9.522], [10.484, 0.909, 6.927], [9.523, 8.479, 9.665], [9.391, 3.895, 5.474], [5.415, 8.089, 7.01], [4.108, 1.44, 3.534], [1.288, 5.376, 3.411], [4.311, 6.552, 2.263], [8.356, 9.672, 7.452], [9.505, 3.747, 2.276], [2.076, 4.344, 0.985], [6.365, 4.591, 10.432], [8.297, 8.657, 4.883], [1.83, 7.787, 0.83], [4.391, 9.666, 1.259]]}}, "structure_relaxed_by_dft": {"cubic_cell_side_angstrom": 10.445, "positions_angstrom": {"Al": [[3.986, 4.337, 4.197], [8.69, 0.869, 4.319], [0.443, 8.036, 3.454], [2.003, 3.276, 6.747], [2.665, 9.561, 5.327], [1.242, 9.186, 8.239], [6.787, 1.572, 1.795], [4.033, 5.854, 9.547], [6.771, 2.851, 4.874], [5.72, 10.32, 8.906]], "Mg": [[5.469, 4.327, 7.269], [9.579, 6.059, 1.01]], "O": [[4.515, 4.287, 8.945], [2.255, 0.002, 9.204], [9.332, 2.23, 8.547], [3.009, 2.545, 0.337], [5.939, 2.561, 6.474], [5.263, 5.559, 3.606], [1.796, 6.34, 4.929], [9.145, 10.159, 5.708], [8.268, 2.1, 5.59], [2.398, 9.499, 1.39], [4.731, 1.305, 9.316], [10.345, 3.986, 3.817], [1.924, 4.996, 7.345], [1.451, 2.806, 8.692], [8.671, 7.688, 7.722], [0.498, 2.553, 6.161], [10.256, 1.084, 3.47], [3.909, 6.845, 8.066], [5.447, 9.139, 10.121], [2.671, 3.425, 5.036], [9.645, 5.594, 9.367], [5.304, 0.676, 2.118], [7.941, 0.683, 0.844], [3.532, 8.063, 5.805], [4.101, 0.068, 4.783], [1.321, 7.515, 7.3], [0.167, 4.058, 0.936], [4.18, 5.25, 5.881], [6.497, 6.166, 7.011], [10.228, 9.242, 2.293], [9.319, 5.331, 6.752], [7.7, 2.217, 3.207], [0.858, 8.06, 9.678], [9.66, 7.445, 4.53], [6.399, 8.112, 5.179], [3.007, 4.857, 2.681], [7.352, 0.356, 8.482], [5.188, 2.995, 3.957], [10.038, 9.953, 8.468], [6.304, 3.15, 1.084], [7.351, 4.081, 8.313], [0.419, 0.934, 0.714], [7.423, 4.497, 4.767], [0.702, 6.787, 2.197], [7.183, 6.442, 9.553], [7.594, 10.042, 3.552], [8.124, 4.996, 1.716], [5.099, 8.218, 2.289], [1.669, 10.065, 6.69], [2.432, 5.875, 10.335], [3.275, 2.083, 7.318], [5.11, 6.074, 0.501], [1.652, 9.205, 3.948], [5.094, 9.83, 7.368], [8.413, 7.889, 0.771], [2.253, 1.438, 2.863]], "W": [[2.823, 1.685, 9.131], [8.03, 5.768, 8.075], [1.071, 0.183, 2.164], [2.838, 6.438, 6.419]], "Zn": [[7.652, 2.147, 7.572], [8.326, 9.502, 1.805], [9.108, 0.808, 9.795], [1.045, 6.128, 8.878], [4.938, 3.019, 10.298], [1.12, 2.459, 4.238], [6.395, 7.727, 0.553], [4.721, 1.036, 6.406], [5.581, 9.339, 3.812], [6.664, 4.467, 2.84], [10.143, 7.079, 6.319], [6.505, 6.2, 4.978], [10.168, 3.548, 9.569], [10.439, 0.855, 6.875], [9.347, 8.294, 9.583], [9.366, 3.842, 5.506], [5.353, 8.009, 6.909], [4.098, 1.49, 3.39], [1.209, 5.267, 3.396], [4.273, 6.473, 2.252], [8.307, 9.595, 7.357], [9.276, 3.445, 2.311], [2.103, 4.173, 1.024], [6.799, 4.917, 0.28], [8.205, 8.62, 4.788], [1.84, 7.653, 0.819], [4.359, 9.691, 1.177]]}}, "run_times": ["melt and quench on the learned potential PET-MAD-S 1.6, 6 runs (98 to 101 atoms): 1,616 to 3,474 s each on 16 vCPUs (AMD EPYC, Intel Xeon).", "r²SCAN+rVV10 relaxation in VASP, 6 runs (98 to 101 atoms): 653 to 10,644 s each on 16 vCPUs (AMD EPYC, Intel Xeon).", "r²SCAN response to a field in VASP, 4 runs (98 to 99 atoms): 1,248 to 2,710 s each on 16 vCPUs (AMD EPYC, Intel Xeon).", "r²SCAN+rVV10 force constants in VASP, 4 runs (98 to 99 atoms): 648 to 1,074 s each on 16 vCPUs (AMD EPYC, Intel Xeon).", "r²SCAN+rVV10 elastic constants in VASP, 6 runs (98 to 101 atoms): 1,417 to 3,220 s each on 16 vCPUs (AMD EPYC, Intel Xeon).", "HSE06 levels in VASP, 4 runs (98 to 99 atoms): 215 to 316 s each on 16 vCPUs (AMD EPYC).", "r²SCAN optical spectrum in VASP, 4 runs (98 to 99 atoms): 983 to 1,528 s each on 16 vCPUs (AMD EPYC, Intel Xeon)."]}